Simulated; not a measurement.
{"formula": "Nb6VPt", "space_group": "Pm-3", "property": "electric field gradients and quadrupole couplings", "method": {"name": "r²SCAN", "program": "dft", "known_error": "In our tests on 74 crystals, none a known magnet or with a U, 83 quadrupole couplings lay typically 10% from the measured ones, but small ones can be far off, and in four salts with nearly degenerate d orbitals Fe's Mössbauer splittings were mostly 1.6 to 3 times too large."}, "notes": ["The gradients are for atoms at rest. Vzz is the tensor's principal value of largest size. A coupling is the size of eQVzz/h, for the isotope's tabulated quadrupole moment Q (Stone, IAEA, INDC(NDS)-0833, 2021).", "Spin–orbit coupling is left out, which can move the gradients at and beside Pt. In our tests it moved some heavy elements' by next to nothing, and Bi's in Bi₂Se₃ by over half.", "The gradients are those of the magnetic state, whose order, uneven filling of the orbitals or slight distortion can give a site a gradient or an asymmetry that the structure's symmetry forbids. Where it makes a site's atoms differ, the largest is given. An NQR line leaves out the hyperfine field of that order, which would split it.", "The remaining notes are on the crystal's structure and ground state.", "r²SCAN can give a metal moments that are too large, or that the real one lacks, and can choose the wrong order."], "structure": {"cell": {"a": 5.174}, "sites": [["Nb", "6f", 0.2485, 0, 0.5], ["V", "1a", 0, 0, 0], ["Pt", "1b", 0.5, 0.5, 0.5]], "relaxed_in": "r²SCAN", "starting_structure": "a calculated one from the Alexandria database"}, "values": {"sites": {"Nb": {"Vzz_1e21_V_per_m2": 11.2, "asymmetry": 0.09, "Vzz_axis": "along ⟨100⟩ (towards a neighbouring Nb)", "isotope": "93Nb", "quadrupole_coupling_size_MHz": 86.8, "highest_NQR_line_MHz": 14.5}, "V": {"Vzz_1e21_V_per_m2": 0.0}, "Pt": {"Vzz_1e21_V_per_m2": 0.0}}}, "ground_state": {"method": "r²SCAN", "program": "dft", "energy_above_hull_meV_per_atom": 20, "magnetic_order": "ferromagnetic"}, "notes_on_the_results": {"notes": ["Among the atoms of Nb, Vzz lies along 3 different directions.", "By Löwdin's projections, Nb's d orbitals hold 4.36 electrons, and dxy + dx²−y² − (dxz + dyz)/2 − dz² is −0.30, with z along the axis of Vzz. These counts move charge from anions to cations, so they compare only between sites with like neighbours, and to about 0.03 electron. A positive imbalance makes Vzz more positive, but uneven p orbitals, which aren't counted, often outweigh it."]}, "run_times": {"this_property": ["r²SCAN single point with electric field gradients, 2 runs (8 atoms, spin-polarised): 24 s (1,372 k-points) and 34 s (2,662 k-points) on 16 vCPUs (AMD EPYC).", "r²SCAN single point (8 atoms, 864 k-points, spin-polarised): 59 s on 4 vCPUs (AMD EPYC).", "Together these used 19 vCPU-minutes."]}}